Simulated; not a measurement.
{"step": "CH3N* → CH2N* + H*", "face": "NiAl(100)", "about": "Part of a network of reactions for the thermal atomic layer deposition of NiAl on itself. The slab was cut from the crystal at rev-vdW-DF2's lattice (a = 2.881 Å), and is 8.6 Å thick, with its lowest 57% of atoms held and Al outermost. In rev-vdW-DF2 its surface energy is 26% above that of the lowest face that was tried, (110), at chemical potentials midway between those of the film's equilibria with its two neighbouring solids. In rev-vdW-DF2's tests of this slab with Cl, CO and an adatom, a finer k-mesh than the energies' moved an energy of adsorption by up to 0.02 eV (1.4%), a wider cell (where the site was the same) by 0.007 eV (0.4%), and more held layers by 0.03 eV (1.9%), where the percentages are of those energies' mean size.", "method": "Plane-wave PAW DFT in our DFT code. rev-vdW-DF2 made the structures and vibrations, from starts that learned potentials proposed, and r²SCAN+rVV10, optB88-vdW and RPBE are single points on those structures. optB88-vdW is close kin to rev-vdW-DF2, so their agreement shows little, and RPBE has no dispersion, so it binds large fragments too weakly. A star marks what is adsorbed. Each fragment is alone in its cell on a clean face, where a film that grows is crowded and rough. Energies are electronic, with no zero-point energy unless they say so. The slab is Al48Ni36, with its lowest 48 atoms held, in a cell of 1.00 nm² by 25 Å, with a dipole correction. Its k-mesh is 2×2 shifted for structures and 3×3 shifted for energies, which are extrapolated from a Gaussian smearing of 0.2 eV. Each energy had a search for lower electronic states. rev-vdW-DF2's also tested for a magnet, and the other methods have spin only where it found one. Wavenumbers are with the slab held still, so by the reduced mass the stretch of a bond to one of its atoms is too low, by up to about half where that atom is much the lighter. Reactants and products are each at their lowest found, and apart, from runs that aren't among those timed here. Atoms count as bonded within 1.22 times the sum of their covalent radii plus 0.1 Å, and hollows of different stacking aren't told apart.", "search": "The learned potential PET-MAD began 18 scans and 40 guesses with the bonds half made, and refined the lowest, which it also tried at 24 other places. Another learned potential climbed from 32 copies of the lowest tops. DFT tried 2 of the lowest paths, and a lower one may exist. Moves between sites and conformers are taken to be faster than the step. One calculator jumped between all these structures, which is the likely cause of any warning on its trajectory's energy.", "known_errors": ["Against 15 barriers of small molecules on Ru, Rh, Ir and NiAl, derived from measurements (three are those of functionals that match molecular beams, one of them RPBE), the mean absolute error was 0.41 eV (46% of the mean size) in rev-vdW-DF2, 0.50 (55%) in r²SCAN+rVV10, 0.35 (39%) in optB88-vdW and 0.16 (18%) in RPBE. On average rev-vdW-DF2 put the 7 from the gas 0.56 eV (77%) too low, the 5 splittings on the surface 0.29 eV (31%) too low and the 3 recombinations 0.28 eV (22%) too high. In rev-vdW-DF2, 29 differences between them of over 0.2 eV (0.87 on average) were 58% off, and 86% had the right sign. So rev-vdW-DF2 missed our pass mark (0.2 eV and 25%, with differences under 50% off and 85% right in sign). RPBE met it. Trends between faces are barely tested. No measured case had a halogen, a precursor or a large ligand, or was on Mo or a silicide.", "A random 162 steps were searched again on PET-MAD alone, about three times as hard and from another seed. In rev-vdW-DF2 its top was over 0.1 eV lower (about 14% of a typical barrier) in 24, and that much higher in 11. Only 10 of the lower ones were converged saddles that lead to the products, and those were at most 0.5 eV lower.", "As a test of the program alone, VASP made r²SCAN+rVV10 single points on the same structures for 1099 steps of smaller fragments without spin. Its barriers differed from our DFT code's by a mean 0.004 eV (0.6% of their mean size), and by at most 0.03."], "outcome": "The top is a saddle that was converged on DFT's forces, with a negative curvature along its mode. DFT relaxations from its two sides gave the structures before and after it. Those could stop at 0.05 eV/Å, so either may be a shelf and no true minimum.", "top_above_the_reactants_eV": {"rev-vdW-DF2": 0.36, "r²SCAN+rVV10": 0.28, "optB88-vdW": 0.41, "RPBE": 0.45, "range": "0.17 eV, 45% of their mean size (0.13 eV without RPBE)"}, "reaction_energy_eV": {"rev-vdW-DF2": -0.05, "r²SCAN+rVV10": -0.11, "optB88-vdW": -0.06, "RPBE": 0.09, "range": "0.20 eV, of values near zero (0.06 eV without RPBE)", "signs": "differ, but only by RPBE's"}, "rates": {"about": "By transition-state theory, at kT/h over the highest in free energy of the top and the two sides, with no tunnelling, diffusion or count of equivalent paths. Where two fragments meet, a constant is per site, and is to be multiplied by both coverages. The adsorbate's atoms vibrate harmonically on a rigid slab, with imaginary modes and those under 50 cm⁻¹ raised to that, which understates the entropy of what is loosely bound.", "°C": [200, 300, 400], "forward": {"rev-vdW-DF2_zero_point_change_to_the_top_eV": -0.15, "rev-vdW-DF2_prefactor_over_the_top_at_300_°C_per_s": "2.8e+12", "log10_rate_constant_per_s": {"rev-vdW-DF2": [10.2, 10.7, 11.0], "r²SCAN+rVV10": [11.1, 11.4, 11.6], "optB88-vdW": [9.7, 10.2, 10.6], "RPBE": [9.3, 9.9, 10.3], "range": [1.8, 1.5, 1.3], "range_without_RPBE": [1.4, 1.2, 1.0]}}, "backward": {"rev-vdW-DF2_zero_point_change_to_the_top_eV": 0.0, "rev-vdW-DF2_prefactor_over_the_top_at_300_°C_per_s": "6.5e+12", "log10_rate_constant_per_s": {"rev-vdW-DF2": [8.4, 9.2, 9.7], "r²SCAN+rVV10": [8.6, 9.4, 9.9], "optB88-vdW": [7.7, 8.6, 9.2], "RPBE": [9.0, 9.7, 10.1], "range": [1.3, 1.1, 0.9], "range_without_RPBE": [0.9, 0.8, 0.7]}}}, "in_rev-vdW-DF2": {"apart": {"CH3N*": "N to 3 Al", "CH2N*": "C to 1 Al; N to 2 Al", "H*": "H to 1 Al"}, "along_the_path": {"before": {"eV_against_the_top_on_the_structures_mesh": -0.35, "parting_C1–H2_Å": 1.11, "bonded": "N to 2 Al"}, "top": {"eV_against_the_top_on_the_structures_mesh": 0.0, "parting_C1–H2_Å": 1.63, "bonded": "H to 1 Al; N to 2 Al"}, "after": {"eV_against_the_top_on_the_structures_mesh": -0.32, "parting_C1–H2_Å": 2.99, "bonded": "H to 1 Al; N to 2 Al"}}, "at_the_top": {"bonds_to_the_slab_Å": {"H2–Al(s)": [1.74], "N5–Al(s)": [1.91, 1.93]}, "own_bonds_Å": {"C1–H3": 1.1, "C1–H4": 1.1, "C1–N5": 1.33}, "bader_charge_e": -1.66, "bader_charges_e": {"C1": 0.54, "H2": -0.51, "H3": 0.03, "H4": 0.04, "N5": -1.75}, "work_function_eV": {"clean": 4.22, "with_it": 3.96}, "largest_move_of_a_slab_atom_Å": 0.19, "wavenumbers_cm-1": "619i 172 209 396 422 450 483 905 999 1148 1272 1425 1495 2934 3012", "structure_Å": "C1 0.00 0.00 2.36; H2 0.88 -1.18 1.66; H3 0.85 0.42 2.93; H4 -0.58 -0.77 2.89; N5 -0.58 0.71 1.40; Al(s) 0.99 -1.85 0.06; Al(s) 0.07 1.97 0.10; Al(s) -1.53 -0.20 0.01"}}, "run_times": ["a search for a fragment's poses with the learned potential PET-MAD (89 atoms): 236 s on 16 vCPUs (Intel Xeon).", "a search for a step's saddles with the learned potential PET-MAD (89 atoms): 603 s on 16 vCPUs (Intel Xeon).", "rev-vdW-DF2 search for a saddle and its ends in our DFT code, with the learned potential PET-MAD choosing the steps (89 atoms): 817 s on 16 vCPUs (Intel Xeon).", "rev-vdW-DF2 relaxation of a slab in our DFT code (84 atoms): 53 s on 16 vCPUs (Intel Xeon).", "rev-vdW-DF2 single point on a slab in our DFT code, with a search for lower electronic states, 3 runs (84 to 89 atoms): 25 to 516 s each on 16 vCPUs (AMD EPYC, Intel Xeon).", "r²SCAN+rVV10 single point on a slab in our DFT code, with a search for lower electronic states, 2 runs (84 to 89 atoms): 134 to 214 s each on 16 vCPUs (AMD EPYC, Intel Xeon).", "optB88-vdW single point on a slab in our DFT code, with a search for lower electronic states, 2 runs (84 to 89 atoms): 37 to 56 s each on 16 vCPUs (AMD EPYC).", "RPBE single point on a slab in our DFT code, with a search for lower electronic states, 2 runs (84 to 89 atoms): 58 to 64 s each on 16 vCPUs (AMD EPYC, Intel Xeon).", "searches for saddles and their ends with a learned potential, and not DFT (89 atoms): 21 s on one shared H100.", "rev-vdW-DF2 force constants of an adsorbate by finite differences in our DFT code (89 atoms): 380 s on 16 vCPUs (AMD EPYC)."]}